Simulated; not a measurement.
{"formula": "AlSbSe4", "space_group": "C2/m", "property": "orbital make-up of the electronic states", "method": {"name": "r²SCAN+rVV10, with Löwdin's projections of the states", "program": "our DFT code", "known_error": "In our tests on 61 crystals, our DFT code and VASP agreed within 0.05 eV on a centre and 1 point on a share nine times in ten, but another choice of orbitals often changes a share by 10 to 60% of itself, and typically moves a centre by 0.1 eV, or by 0.3 for an early metal's d and 0.7 for a metal's p."}, "notes": ["Our DFT code projects the states on free atoms' orbitals, made orthogonal by Löwdin's method, and our own script averages over energy, so counts and shares are approximate.", "A shell's centre is the mean energy of the middle 80% of its filled states, over all its element's atoms, and its marks are the means around their 10% and 90% points. Its count includes its share of the bonds, so a formally empty shell has one too.", "Energies are from the Fermi level, and states are counted down to −17 eV. A shell may have gaps between its marks, so its centre is a mean and needn't be a level. Weight in a distant band can pull a mark far out, and the centre too.", "Densities of states are of both spins, and are converged to about 5%, except beside narrow peaks and in dips. Those at the Fermi level are averaged over about 0.1 eV, so beside a steep edge they take in its tail.", "The rest of the states lies in shells that aren't named, such as most elements' outer s, or in no orbital, as between the atoms.", "These states are calculated without spin–orbit coupling, which would split Sb 5p and Se 4p."], "structure": {"cell": {"a": 12.52, "b": 3.715, "c": 6.394, "beta": 98.63}, "sites": [["Al", "2a", 0, 0, 0], ["Sb", "2d", 0, 0.5, 0.5], ["Se", "4i", 0.1267, 0, 0.3561], ["Se", "4i", 0.3807, 0, 0.1222]], "relaxed_in": "r²SCAN+rVV10", "starting_structure": "a calculated one from the Alexandria database"}, "values": {"filled_shells": {"Al 3p": {"electrons_per_atom": 1.8, "centre_eV": null, "lower_mark_eV": null, "upper_mark_eV": -1.4}, "Sb 5s": {"electrons_per_atom": 1.5, "centre_eV": -9.77, "lower_mark_eV": -14.4, "upper_mark_eV": -6.6}, "Sb 5p": {"electrons_per_atom": 2.6, "centre_eV": null, "lower_mark_eV": null, "upper_mark_eV": -2.2}, "Se 4p": {"electrons_per_atom": 4.4, "centre_eV": -2.21, "lower_mark_eV": -5.3, "upper_mark_eV": -0.4}}, "states_at_the_fermi_level_per_eV_per_atom": 0.3, "mean_states_per_eV_per_atom_in_ranges_from_the_fermi_level": {"−1.5 to 0 eV": 0.89, "−0.3 to 0 eV": 0.73, "0 to 0.3 eV": 0.11, "0 to 1.5 eV": 0.2}, "shares_at_the_fermi_level_percent": {"Se 4p": 91, "Sb 5s": 4, "Al 3p": 1, "Sb 5p": 1, "the rest": 3}, "states_at_the_fermi_level_per_eV_per_atom_of_its_element": {"Al 3p": 0.02, "Sb 5s": 0.068, "Sb 5p": 0.015, "Se 4p": 0.41}}, "ground_state": {"method": "r²SCAN+rVV10", "program": "our DFT code", "energy_above_hull_meV_per_atom": 67, "magnetic_order": "none"}, "notes_on_the_results": {"notes": ["Part of Al 3p lies far down, among the s bands, which pull its lower mark down to −13.4 eV, and can pull its centre too, which comes out at −6.13 eV, so neither is given as a value.", "Part of Sb 5p lies far down, among the s bands, which pull its lower mark down to −12.9 eV, and can pull its centre too, which comes out at −5.17 eV, so neither is given as a value.", "Within 1.5 eV of the Fermi level the density of states, per eV and atom and averaged over about 0.1 eV, is highest (1.05) at −0.35 eV. Within 1.5 eV of the Fermi level it is lowest (0.071) at +0.25 eV."]}, "run_times": {"this_property": ["Our DFT code, r²SCAN+rVV10 single point with density of states (6 atoms, 600 k-points, 3,564-point k-mesh for the density of states): 37 s on 16 vCPUs (AMD EPYC)."]}}